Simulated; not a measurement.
{"formula": "Sc5Ga3", "space_group": "P6_3/mcm", "property": "optical response and colour of a metal", "method": {"name": "r²SCAN", "program": "dft", "known_error": "In our tests on 21 metals, its reflectance near 633 nm missed the measured one by 4 percentage points in the median, but by 19 to 28 in copper, TiN and AuAl₂, and in an earlier test by 38 in VN."}, "notes": ["The spectrum is that of independent particles, without local fields or spin–orbit coupling. The free electrons' damping isn't calculated, but taken as 0.1 eV. The transitions between bands are smeared by 0.1 eV, and their lifetimes, which would smooth peaks and dips, are left out.", "A reflectance is a flat surface's at normal incidence, and the colour is that of its mirror reflection in daylight. They and ε are means over polarisations. The film is free-standing and has that mean ε, and the sunlight is AM1.5G. The sphere is far smaller than the wavelength, and a value for a range is a mean over photon energy.", "The lowest plasmon is taken as the first energy at which ε₁ rises through zero with an ε₂ under 2, or under 5 if that zero is sharp. The strongest peak of energy loss can lie far higher. Over 8 eV ε₁ often grazes zero, so the plasmon can be many eV wide, and another zero could have counted. Its energy hasn't been tested against measurement.", "The remaining notes are on the crystal's structure and ground state.", "A real form can lie above another if it is made at high pressure or temperature. DFT can also misrank two forms, as r²SCAN puts rutile above anatase, and hcp Co above bcc."], "caution": "The crystal's structure or ground state is in some doubt; see the notes after the results.", "structure": {"cell": {"a": 8.079, "c": 5.944}, "sites": [["Sc", "4d", "1/3", "2/3", 0], ["Sc", "6g", 0.2449, 0, 0.25], ["Ga", "6g", 0.6028, 0, 0.25]], "relaxed_in": "r²SCAN", "starting_structure": "a calculated one from the Materials Project"}, "values": {"unscreened_plasma_energy_of_free_electrons_eV": 1.82, "polarisation_of_plasmon_and_onset": "none, as they are those of the mean ε", "lowest_plasmon_eV": 14.04, "interband_onset_eV": null, "reflectance_percent": {"450 nm": 39, "550 nm": 49, "633 nm": 59, "650 nm": 59}, "permittivity_at_633_nm": {"ε1": -5.9, "ε2": 16}, "interband_ε2": {"0.5 eV": 63, "0.75 eV": 38, "1 eV": 28, "1.25 eV": 26, "1.5 eV": 24, "2 eV": 15, "3 eV": 8.6, "5 eV": 10}, "plasmonic_quality_−ε1/ε2_at_633_nm": 0.36, "colour_CIELAB": {"L*": 76, "a*": 4, "b*": 12, "C*": 13}, "sunlight_absorbed_by_an_opaque_piece_percent": 46, "daylight_through_a_10_nm_film_percent": 37, "width_of_hyperbolic_range_eV": 0.0, "absorption_of_a_small_sphere_in_water_um2_per_um3": {"400 to 700 nm": 23, "700 to 1350 nm": 5.9}, "mean_interband_ε2_from_800_to_2500_nm": 33}, "ground_state": {"method": "r²SCAN", "program": "dft", "energy_above_hull_meV_per_atom": 19, "magnetic_order": "none"}, "notes_on_the_results": {"notes": ["The mean ε₁ first rises through zero at 0.30 eV, but with an ε₂ of 92 that is too damped to count as a plasmon. The lowest zero that is sharp, or has little loss, is the plasmon at 14.04 eV.", "Up to 8 eV, the mean ε₂ of the transitions between bands has a local peak of 11 at 5.5 eV. It is already over 1 at 0.3 eV, the lowest energy that is looked at, so no onset is given. A clear window, in which it stays under 1 just above the plasmon, is looked for only where the plasmon lies under 5 eV.", "At 633 nm, depending on the polarisation, it reflects 56% across c and 65% along c, a contrast of 9 points.", "Between 0.5 and 5 eV, a small sphere of it in water absorbs with its most prominent peak at 4.09 eV, where its cross-section for each volume is 42 μm² per μm³ and ε is −0.38 + 6.3i for the polarisation that absorbs most. The sphere's plasmon needs ε₁ near −3.5 and a small ε₂.", "From 0.3 eV, the lowest energy that is looked at, to 0.65 eV, ε₁ is negative for one polarisation and positive for another, and that is the widest of several such stretches. But to count as hyperbolic it has to be larger in size than ε₂ in both, and no such range is 0.05 eV wide. Within that stretch it comes nearest at 0.52 eV, where ε is −13 + 57i across c and 28 + 76i along c.", "The remaining notes are on the crystal's structure and ground state.", "Another structure of this formula, one from the Materials Project in space group C2/m, lies 10 meV per atom below the crystal."]}, "run_times": {"this_property": ["r²SCAN single point with independent-particle optics (16 atoms, 288 k-points, 146 empty bands): 53 min on 4 vCPUs (AMD EPYC)."]}}